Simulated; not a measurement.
{"formula": "Ca2LaNbO6", "space_group": "R3", "property": "electronic permittivity and Born charges", "method": {"name": "HSE06 perturbation theory, with the ions held, on the structure from r²SCAN", "program": "dft", "known_error": "In our tests of HSE06 on 19 crystals without moments, the electronic permittivity was typically 2% from the measured one, and at worst 35% too low."}, "notes": ["The indices and the reflectance, at normal incidence, hold well below the gap and above the vibrations, and the polarisability is by Clausius and Mossotti's relation. A single permittivity is a mean over directions, and the single index and the reflectance follow from the mean electronic permittivity. The principal indices are listed lowest first, and the birefringence is their spread.", "Tensors have x along a and y in the plane of a and b, and a Born tensor is that of the atom at its site's listed position, with a row for each direction of the field. An element's sites are numbered in the structure's order.", "The structure's stability wasn't tested in HSE06.", "The remaining notes are on the crystal's structure and ground state.", "The crystal lies 60 meV per atom above another structure of this formula, one built by analogy with a form of Ca₂NdNbO₆, in space group Pc.", "In a wide-gap oxide of Ti, V, Nb, Ta, Mo or W, the gap in r²SCAN is typically 0 to 15% below the measured edge of absorption, by our tests."], "values": {"electronic_permittivity": 3.89, "refractive_index": 1.97, "principal_refractive_indices": [1.938, 1.988, 1.988], "birefringence": 0.051, "reflectance_below_the_gap": 0.107, "electronic_polarisability_Å3_per_formula_unit": 16.8, "electronic_permittivity_tensor": [[3.95, 0, 0], [0, 3.95, 0], [0, 0, 3.75]], "born_charges_e": [{"site": "Ca1", "mean": 2.33, "tensor": [[2.58, -0.12, 0], [0.12, 2.58, 0], [0, 0, 1.84]]}, {"site": "Ca2", "mean": 2.44, "tensor": [[2.36, 0.22, 0], [-0.22, 2.36, 0], [0, 0, 2.61]]}, {"site": "La", "mean": 4.44, "tensor": [[4.65, -0.5, 0], [0.5, 4.65, 0], [0, 0, 4.04]]}, {"site": "Nb", "mean": 6.28, "tensor": [[6.43, 0.51, 0], [-0.51, 6.43, 0], [0, 0, 5.99]]}, {"site": "O1", "mean": -2.54, "tensor": [[-2.62, -0.94, 0.76], [-0.89, -2.67, 0.91], [0.85, 1.02, -2.34]]}, {"site": "O2", "mean": -2.62, "tensor": [[-3.21, 0.45, -1.03], [0.47, -2.18, 0.52], [-0.91, 0.54, -2.49]]}]}, "structure": {"cell": {"a": 5.771, "c": 14.967}, "sites": [["Ca", "3a", 0, 0, 0], ["Ca", "3a", 0, 0, 0.4956], ["La", "3a", 0, 0, 0.2241], ["Nb", "3a", 0, 0, 0.71], ["O", "9b", 0.0163, 0.3926, 0.4383], ["O", "9b", 0.066, 0.6712, 0.2839]], "relaxed_in": "r²SCAN", "starting_structure": "a calculated one from the Alexandria database"}, "ground_state": {"method": "r²SCAN", "program": "dft", "energy_above_hull_meV_per_atom": 60, "magnetic_order": "none"}, "run_times": {"this_property": ["HSE06 single point (10 atoms, 16 k-points): 8 s on 16 vCPUs (AMD EPYC).", "HSE06 DFPT permittivity and Born charges with their ground state (10 atoms, 16 k-points, further k-points of its own for the field's response): 22 s on 16 vCPUs (AMD EPYC).", "Together these used 8.0 vCPU-minutes."]}}